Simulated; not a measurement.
{"formula": "KBiO2", "space_group": "C2/c", "property": "phonon spectrum", "method": {"name": "harmonic phonons by finite displacements in r²SCAN", "program": "The DFT code for the forces and phonopy 4.13 for the dynamical matrices, with our own scripts for the force constants, their interpolation and the sums", "known_error": "In our tests of r²SCAN on insulators without moments, the highest optical frequency at Γ, without any longitudinal shift, was typically 1.3% from the measured one (91 crystals) and the entropy at 298 K 1.2% (62), with nine in ten within about 6 and 4%, but one soft polar mode was 30% too low. Those tests had phonopy's usual interpolation, and not this one, which hasn't been tested against measurement. It's least sure for the softest sound waves, which it can make too stiff or too soft, and so for the displacements, above all in layers, chains or molecules."}, "notes": ["The force constants are from frozen waves at 6 distinct wavevectors, on a superlattice that is at least 11 Å across. One further wave was calculated apart, and the interpolation doesn't use it.", "The LO–TO splitting is from Born charges and ε∞ found by perturbation theory with r²SCAN.", "The optical frequencies at Γ are without the shift of the longitudinal modes.", "The sums over the modes are given whether or not the crystal survives to each temperature, and leave out anharmonicity and thermal expansion.", "An instability between the calculated wavevectors could be missed, as could a weak one to a uniform strain.", "The Debye temperature is that of a Debye spectrum with the same mean frequency, and can lie far from the usual one, which rests on the sound waves.", "Wavevectors q are in the reciprocal axes of the conventional cell. After ≡ comes the shortest equivalent one.", "The vibrations are calculated without spin–orbit coupling, which can shift them with such heavy atoms."], "caution": "The crystal's structure or ground state is in some doubt; see the notes after the results.", "structure": {"cell": {"a": 7.855, "b": 7.963, "c": 6.602, "beta": 132.21}, "sites": [["K", "4e", 0, 0.1195, 0.25], ["Bi", "4e", 0, 0.6449, 0.25], ["O", "8f", 0.2167, 0.1854, 0.7768]], "relaxed_in": "r²SCAN", "starting_structure": "a measured one from the Crystallography Open Database"}, "values": {"has_imaginary_modes": false, "highest_frequency_cm-1": 594, "optical_frequencies_at_gamma_cm-1": [66, 111, 121, 126, 126, 135, 136, 145, 163, 167, 176, 222, 228, 284, 332, 361, 383, 449, 477, 518, 538], "highest_longitudinal_frequency_at_gamma_cm-1": 591, "frequencies_at_zone_boundary_cm-1": {"q = (1/2, 1/2, 1/2)": [35, 41, 57, 64, 102, 119, 122, 127, 138, 145, 159, 161, 164, 179, 227, 254, 298, 343, 362, 382, 475, 484, 539, 573], "q = (1, 0, 0) ≡ (0, 1, 0)": [39, 43, 54, 58, 98, 111, 114, 121, 138, 154, 158, 161, 171, 176, 235, 236, 301, 339, 378, 390, 469, 500, 550, 594], "q = (1/2, 1/2, 0)": [42, 50, 59, 60, 93, 109, 128, 129, 136, 146, 150, 168, 180, 181, 256, 258, 317, 345, 379, 384, 492, 496, 536, 578], "q = (0, 0, 1/2)": [48, 48, 58, 58, 101, 101, 111, 111, 150, 150, 160, 160, 182, 182, 253, 253, 321, 321, 413, 413, 484, 484, 525, 525], "q = (1, 0, 1/2)": [49, 49, 63, 63, 99, 99, 125, 125, 135, 135, 164, 164, 180, 180, 274, 274, 309, 309, 390, 390, 511, 511, 562, 562]}, "dispersion_cm-1": {"(ζ, 0, 0)": {"ζ = 0": [0, 0, 0, 66, 112, 121, 125, 126, 135, 136, 150, 163, 175, 176, 222, 284, 332, 359, 361, 383, 477, 518, 538, 566], "ζ = 1/4": [24, 27, 51, 67, 100, 110, 120, 129, 140, 148, 151, 165, 165, 186, 242, 266, 330, 347, 369, 386, 486, 516, 534, 570], "ζ = 1/2*": [41, 49, 54, 66, 92, 111, 122, 126, 135, 151, 154, 167, 178, 183, 256, 261, 313, 348, 378, 382, 496, 512, 532, 575], "ζ = 3/4*": [48, 51, 52, 58, 100, 108, 113, 126, 143, 149, 158, 169, 175, 175, 239, 278, 291, 349, 375, 380, 479, 504, 541, 586], "ζ = 1": [39, 43, 54, 58, 98, 111, 114, 121, 138, 154, 158, 161, 171, 176, 235, 236, 301, 339, 378, 390, 469, 500, 550, 594]}, "(0, ζ, 0)": {"ζ = 0": [0, 0, 0, 66, 111, 121, 126, 135, 136, 144, 145, 163, 167, 176, 222, 228, 300, 332, 368, 383, 449, 477, 518, 591], "ζ = 1/4*": [14, 15, 23, 65, 104, 122, 125, 133, 139, 144, 148, 161, 169, 175, 224, 231, 299, 334, 369, 384, 451, 480, 523, 591], "ζ = 1/2*": [28, 30, 42, 63, 97, 119, 119, 128, 146, 147, 149, 162, 172, 173, 228, 235, 299, 337, 372, 387, 458, 489, 534, 591], "ζ = 3/4*": [36, 40, 52, 60, 95, 113, 115, 123, 141, 152, 156, 161, 171, 175, 233, 236, 300, 338, 376, 389, 466, 497, 545, 593], "ζ = 1": [39, 43, 54, 58, 98, 111, 114, 121, 138, 154, 158, 161, 171, 176, 235, 236, 301, 339, 378, 390, 469, 500, 550, 594]}, "(0, 0, ζ)": {"ζ = 0": [0, 0, 0, 66, 113, 121, 125, 126, 135, 136, 146, 163, 171, 176, 222, 284, 332, 361, 383, 440, 474, 477, 518, 538], "ζ = 1/8*": [12, 20, 35, 65, 108, 116, 121, 130, 137, 140, 147, 164, 170, 177, 226, 279, 327, 367, 373, 441, 476, 478, 518, 538], "ζ = 1/4*": [26, 38, 57, 63, 100, 108, 118, 125, 139, 147, 151, 166, 170, 182, 237, 266, 320, 352, 379, 442, 479, 482, 517, 537], "ζ = 3/8*": [38, 50, 59, 61, 99, 102, 113, 117, 144, 151, 155, 166, 175, 185, 247, 257, 318, 333, 394, 433, 481, 484, 519, 533], "ζ = 1/2": [48, 48, 58, 58, 101, 101, 111, 111, 150, 150, 160, 160, 182, 182, 253, 253, 321, 321, 413, 413, 484, 484, 525, 525]}}, "density_of_states": {"bin_width_cm-1": 40, "percent_of_modes": [3, 13, 11, 17, 13, 2, 6, 4, 4, 8, 1, 2, 7, 5, 3]}, "mean_frequency_cm-1": 234, "mean_frequency_by_element_cm-1": {"K": 135, "Bi": 106, "O": 347}, "debye_temperature_of_the_mean_frequency_K": 449, "widest_gap_cm-1": 33, "branch_groups": [{"branches": 4, "range_cm-1": [0, 68], "kinetic_energy_percent": {"Bi": 86}}, {"branches": 10, "range_cm-1": [91, 188], "kinetic_energy_percent": {"K": 57, "O": 22, "Bi": 21}}, {"branches": 10, "range_cm-1": [221, 594], "kinetic_energy_percent": {"O": 95}}], "zero_point_energy_meV_per_atom": 43.5, "vibrational_free_energy_meV_per_atom": {"50 K": 43, "100 K": 39, "200 K": 21, "298 K": -6, "600 K": -129, "1000 K": -351}, "vibrational_entropy_J_per_K_mol_atoms": {"50 K": 4.3, "100 K": 11.1, "200 K": 22.3, "298 K": 30.6, "600 K": 46.7, "1000 K": 59.2}, "isochoric_heat_capacity_J_per_K_mol_atoms": {"50 K": 6.8, "100 K": 13.0, "200 K": 19.2, "298 K": 21.8, "600 K": 24.0, "1000 K": 24.6}, "isochoric_specific_heat_at_298_K_J_per_g_K": 0.311, "mean_on_site_force_constant_N_per_m": {"K": 45, "Bi": 268, "O": 133}, "rms_displacement_along_one_axis_at_298_K_Å": {"K": 0.126, "Bi": 0.109, "O": 0.123}, "rms_displacement_along_one_axis_at_0_K_Å": {"K": 0.059, "Bi": 0.035, "O": 0.064}, "rms_displacement_by_axis_at_298_K_Å": {"K": {"a": 0.126, "b": 0.14, "c": 0.114}, "Bi": {"a": 0.106, "b": 0.118, "c": 0.11}, "O": {"a": 0.113, "b": 0.15, "c": 0.107}}}, "ground_state": {"method": "r²SCAN", "program": "dft", "energy_above_hull_meV_per_atom": 0, "magnetic_order": "none"}, "notes_on_the_results": {"notes": ["For the interpolation, each force constant, apart from the dipoles' part, which is summed by Ewald's method, is shared among its pair's periodic images, with weights that fall as the seventh power of their distance, and the shares are then adjusted to meet Born and Huang's conditions of rotational invariance and zero stress. That leaves the modes at the superlattice's own wavevectors as they were calculated.", "Calculated apart, the lowest mode is 24 cm⁻¹ at q = (1/4, 0, 0), where the interpolation gives 19.", "The zone's boundary is listed only where a wave doubles the cell. The softest mode there has 86% of its kinetic energy on Bi. Bi moves furthest.", "The dispersion's lines are in the reciprocal axes of the conventional cell, and run from Γ up to the wave that doubles the primitive cell. A point with * is interpolated, which is least sure for the lowest branches, and can make a real mode imaginary, or an imaginary one real. At ζ = 0 the longitudinal modes have their shift for that direction.", "The remaining notes are on the crystal's structure and ground state.", "Its cell's c ends 11% longer than in the measured structure from which it began, which is beyond the usual error.", "Without spin–orbit coupling, a wide gap in r²SCAN of an oxide of Bi is typically within about 10% of the measured edge of absorption."]}, "run_times": {"this_property": ["r²SCAN single point, 16 runs (8 atoms, 192 k-points): 15 to 32 s each on 4 vCPUs (AMD EPYC), summing to 5.9 min.", "r²SCAN single point, 50 runs: from 11 s (16 atoms, 96 k-points) to 1.7 min (64 atoms, 24 k-points) on 16 vCPUs (AMD EPYC), summing to 18 min.", "r²SCAN DFPT permittivity and Born charges with their ground state (8 atoms, 100 k-points, further k-points of its own for the field's response): 17 s on 16 vCPUs (AMD EPYC).", "phonopy, phonon spectrum and thermal properties from given force constants (8 atoms): 4 s on 4 vCPUs (AMD EPYC).", "phonopy, phonon spectrum and thermal properties from given force constants (8 atoms): 13 s on 1 vCPU (Intel Xeon).", "phonopy, phonon density of states from given force constants (8 atoms): 5 s on 1 vCPU (Intel Xeon).", "phonopy, phonon dispersion from given force constants (8 atoms): 1 s on 1 vCPU (Intel Xeon).", "Together these used 5.3 vCPU-hours."]}}